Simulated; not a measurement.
{"series": "Films of melt-quenched TaN between two crystals of Al3Sc(111)", "what_changes": "the film's thickness", "about": "These values are gathered from the members' own records, and the series may have further members that aren't given here. A pair of members is compared in the methods that have both. The methods disagree on it if two put it in opposite orders, each by more than any stated margin, and it's otherwise too close to tell if one is within that margin. Signs are counted likewise. A percentage is null where the mean size is within the margin. Agreement between methods doesn't show that they're right.", "quantities": [{"quantity": "the specific resistance at 300 K, in fΩ m²", "methods_and_checks": ["Landauer transmission at zero bias between perfect leads, by plane-wave DFT, with every method on one structure. The value is 1/G − (1/G₁ + 1/G₂)/2, where G₁ and G₂ are the ballistic conductances of the two leads alone. Each quenched film is another random sample. In our first ten, a film's three samples spanned a median 19% in resistance, and 5% (but up to 42%) in rigid work. So a difference of that size between members may be chance, however well the methods agree on it. This method missed its lab check. On sharp joins of 27 pairs of elemental metals, the main method differed from the resistances measured in cold, mostly sputtered multilayers by a factor of 1.8 on average, with 16 too high, and several off by over threefold. A magnet counted by a quarter of the sum of its two spins' resistances. Without the 4 pairs that mix most in those samples the mean factor was 1.6. Where two pairs' measurements differ by over 75%, it ordered them rightly 83% of the time. Through a layer of h-BN it was many orders of magnitude under the one measurement, whose transferred sheet may not have been in clean contact. We found no usable measurement for a conducting liner, a residue or a compound's join."], "members": [{"member": "about 5 Å of melt-quenched TaN", "note": "The film is disordered, apart from any layering: in its most ordered slice of 16 heavy atoms, the strongest Bragg peak off the normal has 0.69 of a lattice's amplitude, against 0.62 for random places. Of its 18 N atoms, the lower lead bonds to 6 and the upper to 4. So its formula is only what was put in, and its own metal has less N to itself than in bulk TaN. Other samples, in r²SCAN: 4.34 (0.41 J/m² higher) and 3.61 (0.41 J/m² higher).", "r²SCAN": 3.74, "PBEsol": 3.51, "LAK": 3.86}, {"member": "about 10 Å of melt-quenched TaN", "note": "The film is disordered, apart from any layering: in its most ordered slice of 16 heavy atoms, the strongest Bragg peak off the normal has 0.84 of a lattice's amplitude, against 0.69 for random places. Of its 36 N atoms, the lower lead bonds to 6 and the upper to 7. So its formula is only what was put in, and its own metal has less N to itself than in bulk TaN. Other samples, in r²SCAN: 5.8 (0.23 J/m² higher) and 6.04 (0.28 J/m² higher).", "r²SCAN": 6.81, "PBEsol": 6.22, "LAK": 7.15}], "agreement": {"margin": 0.02, "all methods": {"on_each_member's_sign": {"agree": 2, "disagree": 0}, "on_each_pair's_order": {"agree": 1, "disagree": 0}}, "PBEsol against r²SCAN": {"on_each_member's_sign": {"agree": 2, "disagree": 0}, "on_each_pair's_order": {"agree": 1, "disagree": 0}, "mean_difference": -0.41, "mean_absolute_difference_as_percent_of_the_mean_size": 7.8, "mean_absolute_difference_in_changes_between_members_as_percent_of_their_mean_size": 11.7}, "LAK against r²SCAN": {"on_each_member's_sign": {"agree": 2, "disagree": 0}, "on_each_pair's_order": {"agree": 1, "disagree": 0}, "mean_difference": 0.23, "mean_absolute_difference_as_percent_of_the_mean_size": 4.4, "mean_absolute_difference_in_changes_between_members_as_percent_of_their_mean_size": 7.2}}}, {"quantity": "the least rigid work of separation that was found, in J/m²", "methods_and_checks": ["Plane-wave DFT, at 0 K, with the other methods as single points. Each quenched film is another random sample. In our first ten, a film's three samples spanned a median 19% in resistance, and 5% (but up to 42%) in rigid work. So a difference of that size between members may be chance, however well the methods agree on it. The stack is parted at the weakest rigid cut that was found, which may run through the film, along one of its faces or just inside a lead. The rigid work of separation leaves each half's atoms as they were. Works of adhesion missed our lab check, on 12 similar pairs, nearly all with Cu. Clean cells at 0 K differed from the measurements, most of which were made hot, by 99% of their size on average (10 too high)."], "members": [{"member": "about 5 Å of melt-quenched TaN", "note": "The film is disordered, apart from any layering: in its most ordered slice of 16 heavy atoms, the strongest Bragg peak off the normal has 0.69 of a lattice's amplitude, against 0.62 for random places. Of its 18 N atoms, the lower lead bonds to 6 and the upper to 4. So its formula is only what was put in, and its own metal has less N to itself than in bulk TaN. The cut leaves the film whole, and tears 9 Al + 3 Sc from the upper lead. Other samples, in r²SCAN: 2.60 and 2.65.", "r²SCAN": 2.66, "PBEsol": 2.77, "RPBE": 2.23}, {"member": "about 10 Å of melt-quenched TaN", "note": "The film is disordered, apart from any layering: in its most ordered slice of 16 heavy atoms, the strongest Bragg peak off the normal has 0.84 of a lattice's amplitude, against 0.69 for random places. Of its 36 N atoms, the lower lead bonds to 6 and the upper to 7. So its formula is only what was put in, and its own metal has less N to itself than in bulk TaN. The cut leaves the film whole, and tears 9 Al + 3 Sc from the upper lead. Other samples, in r²SCAN: 2.57 and 2.40.", "r²SCAN": 2.54, "PBEsol": 2.66, "RPBE": 2.12}], "agreement": {"margin": 0.05, "all methods": {"on_each_member's_sign": {"agree": 2, "disagree": 0}, "on_each_pair's_order": {"agree": 1, "disagree": 0}}, "PBEsol against r²SCAN": {"on_each_member's_sign": {"agree": 2, "disagree": 0}, "on_each_pair's_order": {"agree": 1, "disagree": 0}, "mean_difference": 0.115, "mean_absolute_difference_as_percent_of_the_mean_size": 4.4, "mean_absolute_difference_in_changes_between_members_as_percent_of_their_mean_size": 8.3}, "RPBE against r²SCAN": {"on_each_member's_sign": {"agree": 2, "disagree": 0}, "on_each_pair's_order": {"agree": 1, "disagree": 0}, "mean_difference": -0.425, "mean_absolute_difference_as_percent_of_the_mean_size": 16.3, "mean_absolute_difference_in_changes_between_members_as_percent_of_their_mean_size": 8.3}}}]}